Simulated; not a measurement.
{"formula": "Tl2BaTcI8", "space_group": "P-1", "property": "relaxed structure and formation energy", "method": {"name": "r²SCAN+rVV10", "program": "our DFT code"}, "notes": ["The values with spin–orbit coupling rest on a further run, with no atom moved and the spins started along c. All the others leave it out. In our tests on six compounds, our DFT code and VASP differed by 0.01 eV per atom on average in the coupling's effect on the formation energy.", "The hull is built from a list of measured and predicted phases of these elements, in the same method. Most of those were relaxed by a learned potential and then loosely by DFT, which in a few left the potential's cell as it was.", "In our tests the cohesive energies of 22 transition metals missed by 0.4 eV per atom on average, and a compound carries its elements' errors in proportion.", "Without spin–orbit coupling, which lowers free atoms of Tl, Pb, Bi and Po, the cohesive energy is too high.", "The density takes Tc's mass number as 98.", "A label such as I1 counts that element's sites, in the structure's order.", "Our list of phases has no other structure of this formula, so none was compared.", "Technetium has no stable isotope, so this crystal is radioactive.", "Its gap is called direct or indirect in the zone of the magnetic cell, which is twice as large as the crystal's primitive cell and folds its bands.", "Without a U, the gap in r²SCAN+rVV10 of a compound with moments on an open d shell can be several times too narrow.", "r²SCAN+rVV10 can choose the wrong magnetic order, or give one to a crystal that really has none."], "structure": {"cell": {"a": 6.892, "b": 8.242, "c": 9.341, "alpha": 78.41, "beta": 70.96, "gamma": 78.6}, "sites": [["Tl", "2i", 0.3871, 0.4622, 0.7771], ["Ba", "1a", 0, 0, 0], ["Tc", "1f", 0.5, 0, 0.5], ["I", "2i", 0.1524, 0.8472, 0.64], ["I", "2i", 0.1633, 0.596, 0.1131], ["I", "2i", 0.2619, 0.3027, 0.4974], ["I", "2i", 0.4697, 0.9818, 0.2135]], "relaxed_in": "r²SCAN+rVV10", "before_relaxation": {"source": "a calculated one from the Alexandria database", "space_group": "P-1", "cell": {"a": 7.105, "b": 8.722, "c": 9.474, "alpha": 79.95, "beta": 69.83, "gamma": 79.18}, "sites": [["Tl", "2i", 0.349, 0.4802, 0.7748], ["Ba", "1a", 0, 0, 0], ["Tc", "1f", 0.5, 0, 0.5], ["I", "2i", 0.1498, 0.8634, 0.6401], ["I", "2i", 0.1604, 0.6177, 0.1116], ["I", "2i", 0.2796, 0.2871, 0.4745], ["I", "2i", 0.4917, 0.9481, 0.2197]]}}, "values": {"formation_energy_eV_per_atom": -0.808, "energy_above_hull_meV_per_atom": 51, "cohesive_energy_eV_per_atom": 2.91, "band_gap_eV": 0.85, "gap_is_direct": false, "least_direct_gap_eV": 0.96, "density_g_per_cm3": 5.67, "volume_Å3_per_atom": 40.53, "magnetic_order": "antiferromagnetic", "kind_of_order_is_decided_in_this_method": true, "net_moment_μB_per_formula_unit": 0.0, "formation_energy_with_spin_orbit_eV_per_atom": -0.772, "band_gap_with_spin_orbit_eV": 0.78, "dimensions_of_bonding": 3, "is_polar": false, "nearest_neighbours_Å": {"Tc–I": 2.7, "Tl–I": 3.32, "Ba–I": 3.37}, "neighbours": {"Tl": "7 I at 3.32 to 3.69 Å", "Ba": "8 I (6 at 3.37 to 3.59 and 2 at 4.29 Å) [2 more I at 4.80 Å]", "Tc": "6 I (2 at 2.70, 2 at 2.74 and 2 at 2.79 Å) [TcI₆ octahedron]", "I1": "1 Tc at 2.74 Å, 1 Tl at 3.47 Å and 1 Ba at 3.59 Å", "I2": "3 Tl (1 at 3.32, 1 at 3.49 and 1 at 3.69 Å) and 1 Ba at 3.37 Å", "I3": "1 Tc at 2.70 Å and 2 Tl at 3.46 and 3.55 Å", "I4": "1 Tc at 2.79 Å, 2 Ba at 3.56 and 4.29 Å and 1 Tl at 3.59 Å"}, "lowest_mixture_of_other_formulas": [{"formula": "Tl2TcI6", "space_group": "Fm-3m", "share_of_atoms": 0.75, "formation_energy_eV_per_atom": -0.447, "structure_is_from": "our own calculations"}, {"formula": "BaI2", "space_group": "Pnma", "share_of_atoms": 0.25, "formation_energy_eV_per_atom": -2.096, "structure_is_from": "the Materials Project"}], "energy_above_that_mixture_meV_per_atom": 51}, "notes_on_the_results": {"notes": ["DFT reaches this structure both by itself and after a learned potential has taken the relaxation's first steps. No distortion of lower symmetry was looked for, except any that an order of spins or orbitals brings, so the crystal may be unstable against one.", "Through its 7 I, Tl shares edges with 3 Tl, 3 Ba and 2 Tc, and corners with 2 Tl. Through its 8 I, Ba shares edges with 6 Tl, 2 Ba and 2 Tc, and corners with 2 Tc. Through its 6 I, Tc shares edges with 4 Tl and 2 Ba, and corners with 2 Ba.", "The crystal's strongest bonds, judged by their lengths, formed layers before its relaxation, and now form a three-dimensional network. A bond that joins them, Tl–I, has shortened from 3.90 to 3.49 Å.", "The formation energy is relative to hcp Tl, bcc Ba, hcp Tc and solid I₂."], "on_the_method": {"known_error": "On compounds with a large volume per atom in our tests, it missed measured formation enthalpies by 0.06 eV per atom and volumes by 1.7% on average. Its competing phases and elements may have used any of our builds. Put on one zero, their energies agreed within 0.13 meV per atom in nine of ten, but about one magnetic run in fifty ended in another state."}}, "run_times": {"relaxation_and_ground_state": ["The learned potential PET-MAD, first guess at the structure, which DFT may not use (12 atoms): 15 s on 4 vCPUs (AMD EPYC).", "Our DFT code, r²SCAN+rVV10 single point, 18 runs (spin-polarised): from 7 s (12 atoms, 36 k-points, light settings) to 39 s (12 atoms, 96 k-points) on 16 vCPUs, summing to 5.0 min.", "Our DFT code, r²SCAN+rVV10 single point (12 atoms, 32 k-points, light settings): 24 s on 4 vCPUs (Intel Xeon).", "Our DFT code, r²SCAN+rVV10 relaxation, 6 runs (spin-polarised): from 22 s to 66 s (both of those: 12 atoms, 96 k-points, 2 steps) on 16 vCPUs, summing to 4.3 min.", "Our DFT code, r²SCAN+rVV10 single point with band energies, 4 runs (24 atoms, spin-polarised): from 43 s (48 k-points, bands at 15 k-points) to 3.0 min (48 k-points, bands at 47 k-points) on 16 vCPUs, summing to 6.2 min.", "Our DFT code, r²SCAN+rVV10+SOC single point with band energies (24 atoms, 18 k-points, bands at 13 k-points): 2.3 min on 16 vCPUs (Intel Xeon).", "Together these used 4.8 vCPU-hours."]}}